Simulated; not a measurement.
{"formula": "SrPd2F11", "space_group": "I4/mcm", "property": "dielectric response", "method": {"name": "PBEsol+U (U = 3.5 eV on Pd) perturbation theory, at 0 K", "program": "dft", "known_error": "In our tests of PBEsol on magnetic insulators, nearly all with a U, the electronic permittivity was typically 17% above the measured one (17 crystals, whose mean errors ran from 5 to 40%), and the static one typically 15% off, mostly too high, and at worst by about 43% (19, many measured at room temperature), but no tested crystal had a moment on a 4d or 5d metal."}, "notes": ["HSE06, or a U, can also open a gap in a crystal that is really a metal, and an insulator's response then doesn't apply to it.", "The remaining notes are on the crystal's structure and ground state.", "Without a U, r²SCAN can turn an insulating oxide or halide with moments into a metal.", "r²SCAN can give a metal moments that are too large, or that the real one lacks, and can choose the wrong order."], "caution": "Some of these results are doubtful; see the notes after them.", "structure": {"cell": {"a": 8.934, "c": 10.621}, "sites": [["Sr", "4a", 0, 0, 0.25], ["Pd", "8h", 0.158, 0.658, 0], ["F", "4d", 0, 0.5, 0], ["F", "8h", 0.3025, 0.8025, 0], ["F", "32m", 0.0544, 0.2336, 0.3738]], "relaxed_in": "r²SCAN", "starting_structure": "a calculated one from the Alexandria database"}, "values": {"static_permittivity": null, "electronic_permittivity": null, "ionic_permittivity": null, "refractive_index": null, "principal_refractive_indices": null, "birefringence": null, "reflectance_below_the_gap": null, "electronic_polarisability_Å3_per_formula_unit": null, "static_permittivity_tensor": null, "electronic_permittivity_tensor": null, "born_charges_e": null, "infrared_active_frequencies_cm-1": null, "permittivity_that_each_adds": null, "other_optical_frequencies_cm-1": null, "highest_polar_longitudinal_frequency_cm-1": null}, "ground_state": {"method": "r²SCAN", "program": "dft", "energy_above_hull_meV_per_atom": 32, "magnetic_order": "ferromagnetic", "kind_of_order_is_decided_in_this_method": false}, "notes_on_the_results": {"notes": ["No permittivity is given. In r²SCAN the gap is under 0.3 eV, so the crystal was relaxed again in PBEsol+U, with a U of 3.5 eV on Pd. These results are for that crystal, and the structure that is given is the one from which it began. The new cell is 0.5% smaller. In PBEsol+U the crystal has no gap, so it screens a steady field completely.", "The crystal has no gap in r²SCAN, and a separate run found one of 0.17 eV in HSE06.", "The remaining notes are on the crystal's structure and ground state.", "The magnetic order is undecided, since the lowest states are too close to rank with confidence.", "The ground state's Fermi level lies about 0.1 eV below a gap of about 1.6 eV, with 2 holes between them for every 28 atoms."]}, "run_times": {"this_property": ["PBEsol+U single point (28 atoms, 3×3×3 k-mesh, spin-polarised): 12 s on 4 vCPUs (AMD EPYC).", "PBEsol+U single point (28 atoms, 6×6×6 k-mesh, spin-polarised): 20 s on 16 vCPUs (AMD EPYC).", "PBEsol+U relaxation (28 atoms, 5×5×5 k-mesh, spin-polarised, 5 steps): 31 s on 16 vCPUs (Intel Xeon).", "PBEsol+U single point with band energies, 2 runs (28 atoms, 6×6×6 k-mesh, spin-polarised): 20 s (bands at 3 k-points) and 33 s (bands at 59 k-points) on 16 vCPUs (AMD EPYC).", "Together these used 29 vCPU-minutes."]}}